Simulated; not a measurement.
{"formula": "Nd2Te3", "space_group": "Pnma", "property": "relaxed structure and ground state", "method": {"name": "PBE", "program": "VASP 6.6.1", "in_general": "The crystal is relaxed with density functional theory in VASP, a plane-wave PAW code, using PBE, a GGA functional, with spin. DFT starts from a learned potential's guess (PET-MAD or PET-OMat) where that lies near the starting structure, and from the starting structure too where the guess goes far. A few collinear magnetic orders are tried wherever a moment survives, and the relaxation keeps the starting symmetry unless such an order lowers it. All this is at 0 K, for perfectly ordered crystals, without zero-point energy, spin–orbit coupling, a Hubbard U or long-range dispersion forces. VASP gives the energies, forces and stresses, and our own optimiser moves the atoms and the cell, with the stress corrected for the finite cutoff.", "caveats": ["Holding 4f in the core can leave false steps in formation energy against La and Lu, which keep it in the valence. We haven't measured them in PBE. A frozen 4f shell overstates the lanthanides' contraction. In our r²SCAN tests against measured cells, insulators' volumes were typically 2% too large with Pr or Nd and 1 to 2% too small with Dy to Tm, against 0.5% too large with Y, La or Lu.", "Our PAW files hold the 4f electrons of Nd in the core, as those of a trivalent ion, so its 4f moments and levels are left out unless a method treats that shell by name."]}, "notes": ["Nd is calculated as trivalent, with its 4f electrons held in the core, so their moment and levels are left out.", "Holding 4f in the core can leave false steps in formation energy against La and Lu, which keep it in the valence. We haven't measured them in PBE. A frozen 4f shell overstates the lanthanides' contraction. In our r²SCAN tests against measured cells, insulators' volumes were typically 2% too large with Pr or Nd and 1 to 2% too small with Dy to Tm, against 0.5% too large with Y, La or Lu."], "values": {"volume_Å3_per_atom": 32.98, "density_g_per_cm3": 6.76, "formation_energy_eV_per_atom": -1.465, "band_gap_eV": 0.0, "magnetic_order_without_4f_moments": "none"}, "structure": {"cell": {"a": 12.369, "b": 4.437, "c": 12.018}, "sites": [["Nd", "4c", 0.0165, 0.25, 0.1876], ["Nd", "4c", 0.1964, 0.25, 0.4972], ["Te", "4c", 0.1194, 0.25, 0.9427], ["Te", "4c", 0.2745, 0.25, 0.1978], ["Te", "4c", 0.458, 0.25, 0.8772]], "relaxed_in": "PBE", "starting_structure": "a measured one from the Crystallography Open Database", "before_relaxation": {"space_group": "Pnma", "cell": {"a": 12.186, "b": 4.387, "c": 11.869}, "sites": [["Nd", "4c", 0.0153, 0.25, 0.1876], ["Nd", "4c", 0.196, 0.25, 0.4993], ["Te", "4c", 0.1196, 0.25, 0.9431], ["Te", "4c", 0.274, 0.25, 0.2], ["Te", "4c", 0.4562, 0.25, 0.8764]]}}, "measured": ["Measured at 153 K: a = 12.186 Å, b = 4.387 Å and c = 11.869 Å (Ijjaali and Ibers, Acta Crystallographica C, 2002; COD 2012921). The relaxed volume is 4.0% larger. In the measured cell, the relaxed fractional coordinates put every atom within 0.03 Å of its measured place."], "notes_on_the_results": {"notes": ["Relaxed Nd₂Te₃: space group Pnma, 20 atoms in the primitive cell, 32.98 Å³ per atom, 6.76 g/cm³", "Neighbours: Nd1 has 7 Te at 3.19 to 3.30 Å. Nd2 has 8 Te (7 at 3.25 to 3.31 and 1 at 3.73 Å). Te1 has 5 Nd (2 at 3.19, 1 at 3.21 and 2 at 3.25 Å). Te2 has 5 Nd (1 at 3.19, 3 at 3.30 and 1 at 3.73 Å). Te3 has 5 Nd (2 at 3.20, 2 at 3.26 and 1 at 3.31 Å).", "Formation energy: −1.465 eV per atom, from double hcp Nd (space group P6_3/mmc) and trigonal Te (space group P3_121).", "Magnetism: no moments. No lower state came from starting with parallel spins. Nd's 4f moment is left out, since its 4f electrons are held in the core.", "Band gap (PBE): none, or under 0.05 eV, as the valence and conduction bands touch or nearly do. The density of states at the Fermi level, averaged over about 0.1 eV, is 0.03 per eV per atom."]}, "run_times": {"this_calculation": ["The learned potential PET-OMat, first guess at the structure, which DFT may not use (20 atoms): 19 s on 4 vCPUs (Intel Xeon).", "VASP, PBE single point, 4 runs (20 atoms): from 73 s (40 k-points, light settings) to 98 s (40 k-points, spin-polarised, light settings) on 32 vCPUs, summing to 5.5 min.", "The learned potential PET-OMat, finite-difference Hessian to precondition DFT's relaxation (20 atoms): 8 s on 4 vCPUs (Intel Xeon).", "VASP, PBE relaxation (20 atoms, 32 k-points, 3 steps): 2.5 min on 32 vCPUs (AMD EPYC).", "VASP, PBE single point with band energies (20 atoms, 84 k-points, bands at 233 k-points): 12 min on 32 vCPUs (Intel Xeon).", "Together these used 11 vCPU-hours."]}}